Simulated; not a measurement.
{"title": "SiH₂Cl* + H* → SiH₂* + HCl(g), at the two atoms of one dimer (Ge–SiH₂Cl and Ge–H) on otherwise H-covered Si(001)-2×1", "sort": "elimination from an adsorbed fragment", "process": "epitaxy on Si from the vapour, or its doping, pretreatment or contamination", "equation": "SiH₂Cl* + H* → SiH₂* + HCl(g)", "surface": "H-covered Si(001)-2×1: rows of dimers, eight to a cell. Each dangling bond bears H, except at the reacting site. The site is the two atoms of one dimer (Ge and Ge), of which the first bears SiH₂Cl and the second H. In the equation, * marks a group on the surface.", "series": [{"series": "elimination from an adsorbed fragment, as the reaction changes (crystal: Si; face: (001)-2×1; cover of the other sites: H; site: the two atoms of one dimer; site's atoms: Ge and Ge)", "what_changes": "the reaction", "here": "SiH₂Cl* + H* → SiH₂* + HCl(g), at the two atoms of one dimer (Ge–SiH₂Cl and Ge–H)"}, {"series": "elimination from an adsorbed fragment, as the site's atoms change (reaction: SiH₂Cl* + H* → SiH₂* + HCl(g); crystal: Si; face: (001)-2×1; cover of the other sites: H; site: the two atoms of one dimer)", "what_changes": "the site's atoms", "here": "at the two atoms of one dimer (Ge–SiH₂Cl and Ge–H)"}, {"series": "elimination from an adsorbed fragment, as the face changes (reaction: SiH₂Cl* + H* → SiH₂* + HCl(g); crystal: Si; cover of the other sites: H; site's atoms: Ge and Ge)", "what_changes": "the face", "here": "(001)-2×1, at the two atoms of one dimer (Ge–SiH₂Cl and Ge–H)"}, {"series": "elimination from an adsorbed fragment, as the site changes (reaction: SiH₂Cl* + H* → SiH₂* + HCl(g); crystal: Si; face: (001)-2×1; cover of the other sites: H; site's atoms: Ge and Ge)", "what_changes": "the site", "here": "at the two atoms of one dimer (Ge–SiH₂Cl and Ge–H)"}], "method": {"slab": "The slab has 7 atomic layers, and was built at the bulk's r²SCAN+rVV10 lattice constants. Its lowest two layers are held, as is the underside's ending of H. The top's reconstruction and cover were chosen, and weren't tested against others. For this record DFT relaxed all but the 64 held atoms of the slab's 163 (Ge₂Si₁₁₁H₄₉Cl), in a periodic cell of 15.37 by 15.37 Å at 90° (2.36 nm²) that is 25 Å high.", "dft": "Plane-wave PAW DFT in our DFT code, with a cutoff of 510 eV (around which the plane waves fade out), the single k-point (0.25, 0.25), Gaussian smearing of 0.02 eV and a dipole correction. Each gas is one molecule in a box, at the same cutoff. Structures were converged on r²SCAN+rVV10's own forces, to 0.03 eV/Å unless a doubt says otherwise, by our optimiser, in which a learned potential only chooses the next point. Each energy is then a single point with a search for lower electronic states, magnetic ones included. The values in HSE06-D3(BJ), rev-vdW-DF2, RPBE and ωB97M-V are such single points on r²SCAN+rVV10's structures, and not those methods' own minima or saddles. RPBE has no dispersion term, so can put a state that dispersion binds, as it does a large adsorbed molecule, far too high.", "search": "Paths were searched with the potential PET-MAD (PET-MAD-S 1.6, learned from r²SCAN without spin), with D3(BJ) added. From 2 choices of reacting atoms it relaxed 95 poses with the bonds half made, tried to climb from 2 of them to saddles, and drove the bonds from 10 other starts, and found 12 paths, repeats included. The choices were of these sorts: the group's Cl leaves with the other site's H; the group's Cl leaves with the other site's H, and its Si atom bonds to that site. 2 of the lowest paths were then tried in DFT. The record gives one that runs downhill from the gas if there is one, and otherwise the lowest, preferring those without side reactions. Each saddle has a negative curvature in DFT, and was followed down on both sides. A lower path, or another reaction altogether, may exist.", "zero_point_terms": "They are harmonic, from the vibrations of 9 atoms at and around the reacting bonds, with all the others held. Each is for r²SCAN+rVV10's own states, and needn't suit a method whose value is between others. "}, "known_errors": ["This sort of step hasn't been checked against measurements. Where 17 of our saddles' energies from the gas were set against experiments, mostly for small molecules on silicon and metals, r²SCAN+rVV10 was off by 0.38 eV on average (70% of their mean size), and too low in 16. On the same structures the error was 0.30 eV (55%) in rev-vdW-DF2, 0.28 eV (51%) in RPBE.", "In 94 random steps of this kind, a second search with two to four times the tries found a path more than 0.1 eV lower, or one with no barrier, in 6, where barriers averaged 1.0 eV. Six slower ones hadn't ended, and neither search can find a mechanism that wasn't among its routes.", "On our structures, mostly of non-metals, VASP's single points repeated 133 of r²SCAN+rVV10's barriers to 0.008 eV on average (1% of their mean size), and 159 reaction energies to 0.012 eV (1%). A finer k-mesh moved such values by under 0.01 eV on average (under 1%), and by 0.17 eV at most.", "Energies are electronic ones, extrapolated to no smearing, with no zero-point, thermal or entropy terms and no spin–orbit coupling. They hold for this slab and coverage, and the slab's size wasn't varied for this case."], "doubts": ["Some of these results are doubtful; see the notes after them."], "reacting_bonds": {"site_and_mechanism": "the group's Cl leaves with the other site's H", "bonds_to_form": ["Cl161–H159"], "bonds_to_break": ["Si160–Cl161", "Ge12–H159"]}, "outcome": "One saddle was found on the path.", "values": [{"quantity": "barrier", "definition": "The energy of the saddle less that of the path's start. In RPBE, another of the path's saddles or minima gives a larger value, which is the one given.", "eV": null}, {"quantity": "reverse barrier", "definition": "The energy of the saddle less that of the path's end.", "eV": null}, {"quantity": "reaction energy", "definition": "The energy of the products apart less that of the surface before the step. It's negative where the step releases energy. The surface after was relaxed from this path's end, and may not be in its lowest form.", "eV": {"r²SCAN+rVV10": 2.87, "HSE06-D3(BJ)": 2.78, "rev-vdW-DF2": 2.52, "RPBE": 2.46, "ωB97M-V": 2.97}, "agreement": "The slab's 4 methods with dispersion agree on the sign, and span 0.45 eV, or 16% of r²SCAN+rVV10's value. RPBE, without dispersion, has the same sign as r²SCAN+rVV10.", "zero_point_term_to_add_eV": {"r²SCAN+rVV10": -0.08}}, {"quantity": "reaction energy to the lowest product found", "definition": "The same equation's energy, to the lowest product of a separate search over sites and conformers, which a learned potential proposed and DFT relaxed. No path to that product was calculated. This case's series take this value. Its route or site, before it relaxed: the group's Cl leaves with the other site's H, and its Si atom bonds to that site. In it Ge12 is bonded to Si160, Si24, Si28 and Ge11; Si160 is bonded to H162, H163, Ge11 and Ge12.", "eV": {"r²SCAN+rVV10": 1.98, "HSE06-D3(BJ)": 2.03, "rev-vdW-DF2": 1.85, "RPBE": 1.65, "ωB97M-V": 2.15}, "agreement": "The slab's 4 methods with dispersion agree on the sign, and span 0.30 eV, or 15% of r²SCAN+rVV10's value. RPBE, without dispersion, has the same sign as r²SCAN+rVV10."}, {"quantity": "reaction energy before anything leaves", "definition": "The energy of the path's end less that of the surface before the step.", "eV": {"r²SCAN+rVV10": 2.6, "HSE06-D3(BJ)": 2.48, "rev-vdW-DF2": 2.28, "RPBE": 2.47, "ωB97M-V": 2.72}, "agreement": "The slab's 4 methods with dispersion agree on the sign, and span 0.44 eV, or 17% of r²SCAN+rVV10's value. RPBE, without dispersion, has the same sign as r²SCAN+rVV10.", "zero_point_term_to_add_eV": {"r²SCAN+rVV10": -0.05}}, {"quantity": "desorption energy of what leaves", "definition": "The energy of the products apart less that of the path's end. It includes the surface's relaxation afterwards, and no barrier to it was searched for.", "eV": {"r²SCAN+rVV10": 0.27, "HSE06-D3(BJ)": 0.3, "rev-vdW-DF2": 0.24, "RPBE": -0.01, "ωB97M-V": 0.25}, "agreement": "The slab's 4 methods with dispersion agree on the sign, and span 0.06 eV, or 22% of r²SCAN+rVV10's value.", "zero_point_term_to_add_eV": {"r²SCAN+rVV10": -0.03}}], "notes": ["No rate is given, since the barrier or the vibrations that were calculated don't support one."], "states": {"about": "All of these are r²SCAN+rVV10's, unless a key names another method. An atom's number is its place in the cell, and a bonded neighbour is any atom within about 1.3 times the sum of the covalent radii, which at a saddle can be a mere contact. Energies count from the surface before the step, with any arriving gas far away. An imaginary wavenumber is from DFT's curvature along a direction that the optimiser's model gave, so its size is a lower limit. Stiff vibrations are the harmonic ones above 1300 cm⁻¹, of the atoms around the reacting bonds alone. Bader's charges are left out where their basins were doubtful, and on a slab with covalent bonds between like atoms, where their signs can mislead. Löwdin's are on another scale, and are too positive by the electrons that their orbitals miss, as their mean shows. A slab's gap and edges are those of the whole thin slab at its k-points, surface states and underside included, so they aren't the material's own. Those points omit Γ, so they can overstate even the slab's gap, and serve only to compare states. Where a molecule has no bound empty level, its LUMO is a state of its box. The dipole is the whole cell's, and is positive where its positive end is on top.", "in_order": [{"state": "the surface before the step", "is": "a minimum", "energy_eV": 0.0, "lengths_Å": {"Cl161–H159": 3.43, "Si160–Cl161": 2.06, "Ge12–H159": 1.53}, "stiff_vibrations_per_cm": [2075, 2202, 2216], "bonded_neighbours_Å": {"Ge12": "H159 1.53, Si24 2.39, Si28 2.39, Ge11 2.50", "H159": "Ge12 1.53", "Si160": "H163 1.48, H162 1.48, Cl161 2.06, Ge11 2.38", "Cl161": "Si160 2.06"}, "loewdin_charges_e": {"Ge12": 0.07, "H159": -0.01, "Si160": 0.66, "Cl161": -0.25, "mean of all atoms": 0.04}, "gap_eV": {"r²SCAN+rVV10": 1.99, "HSE06-D3(BJ)": 2.44}, "band_edges_from_the_vacuum_eV": {"r²SCAN+rVV10": {"highest_filled": -5.49, "lowest_empty": -3.5}, "HSE06-D3(BJ)": {"highest_filled": -5.75, "lowest_empty": -3.31}}, "dipole_e_Å": 0.05}, {"state": "the path's start", "is": "a minimum", "energy_eV": -0.03, "lengths_Å": {"Cl161–H159": 3.48, "Si160–Cl161": 2.07, "Ge12–H159": 1.53}, "stiff_vibrations_per_cm": [2071, 2207, 2222], "bonded_neighbours_Å": {"Ge12": "H159 1.53, Si24 2.39, Si28 2.39, Ge11 2.50", "H159": "Ge12 1.53", "Si160": "H163 1.48, H162 1.48, Cl161 2.07, Ge11 2.37", "Cl161": "Si160 2.07"}, "loewdin_charges_e": {"Ge12": 0.06, "H159": -0.01, "Si160": 0.66, "Cl161": -0.25, "mean of all atoms": 0.04}, "gap_eV": {"r²SCAN+rVV10": 1.99, "HSE06-D3(BJ)": 2.44}, "dipole_e_Å": 0.1}, {"state": "the saddle", "is": "a saddle", "energy_eV": 2.86, "lengths_Å": {"Cl161–H159": 1.35, "Si160–Cl161": 3.0, "Ge12–H159": 2.32}, "angles_deg": {"Si160–Cl161–H159": 79, "Ge12–H159–Cl161": 165}, "imaginary_wavenumber_per_cm": 155, "stiff_vibrations_per_cm": [1974, 2186, 2271], "bonded_neighbours_Å": {"Ge12": "Si24 2.44, Si28 2.45, Ge11 2.51", "H159": "Cl161 1.35", "Si160": "H163 1.47, H162 1.49, Ge11 2.26", "Cl161": "H159 1.35"}, "loewdin_charges_e": {"Ge12": -0.22, "H159": 0.21, "Si160": 0.53, "Cl161": -0.19, "mean of all atoms": 0.04}, "gap_eV": {"r²SCAN+rVV10": 1.54, "HSE06-D3(BJ)": 1.96}, "dipole_e_Å": 0.17}, {"state": "the path's end", "is": "a minimum", "energy_eV": 2.6, "lengths_Å": {"Cl161–H159": 1.31, "Si160–Cl161": 4.46, "Ge12–H159": 2.4}, "stiff_vibrations_per_cm": [2215, 2246, 2418], "bonded_neighbours_Å": {"Ge12": "Si28 2.45, Si24 2.45, Ge11 2.48", "H159": "Cl161 1.31", "Si160": "H163 1.48, H162 1.48, Ge11 2.27, Si23 2.42", "Cl161": "H159 1.31"}, "loewdin_charges_e": {"Ge12": -0.2, "H159": 0.23, "Si160": 0.38, "Cl161": -0.21, "mean of all atoms": 0.04}, "gap_eV": {"r²SCAN+rVV10": 1.41, "HSE06-D3(BJ)": 1.84}, "dipole_e_Å": 0.0, "other_bonds_since_the_reactants": "Si23–Si160 formed"}, {"state": "the surface after the step", "is": "a minimum", "stiff_vibrations_per_cm": [2210, 2240], "bonded_neighbours_Å": {"Ge12": "Si28 2.46, Si24 2.47, Ge11 2.47", "Si160": "H163 1.48, H162 1.48, Ge11 2.28, Si23 2.42"}, "loewdin_charges_e": {"Ge12": -0.16, "Si160": 0.37, "mean of all atoms": 0.04}, "gap_eV": {"r²SCAN+rVV10": 1.33, "HSE06-D3(BJ)": 1.75}, "band_edges_from_the_vacuum_eV": {"r²SCAN+rVV10": {"highest_filled": -5.22, "lowest_empty": -3.89}, "HSE06-D3(BJ)": {"highest_filled": -5.41, "lowest_empty": -3.67}}, "dipole_e_Å": 0.21, "other_bonds_since_the_reactants": "Si23–Si160 formed"}, {"state": "the leaving gas", "is": "a molecule of HCl", "lengths_Å": {"Cl161–H159": 1.28}, "stiff_vibrations_per_cm": [2970], "bonded_neighbours_Å": {"H159": "Cl161 1.28", "Cl161": "H159 1.28"}, "loewdin_charges_e": {"H159": 0.28, "Cl161": -0.19, "mean of all atoms": 0.05}, "homo_lumo_gap_eV": {"r²SCAN+rVV10": 7.77, "HSE06-D3(BJ)": 8.29}}]}, "structures": {"about": "Positions in Å of the reacting groups and the atoms that hold them, with the vacuum along +z. The slab is periodic in its plane, so two bonded atoms may be printed a cell apart. The minima and saddles are r²SCAN+rVV10's.", "the path's start": "Ge11 8.37 7.69 15.03; Ge12 10.86 7.69 15.02; Si23 7.79 5.74 13.77; Si24 11.43 5.74 13.76; Si28 11.43 9.64 13.77; H159 11.41 7.68 16.46; Si160 7.57 7.82 17.26; Cl161 8.82 9.10 18.30; H162 6.20 8.39 17.32; H163 7.59 6.51 17.95", "the saddle": "Ge11 8.64 7.82 14.84; Ge12 11.10 7.71 15.35; Si23 7.76 5.71 13.82; Si24 11.44 5.82 13.84; Si28 11.43 9.57 13.79; H159 10.15 8.03 17.44; Si160 7.49 6.83 16.52; Cl161 9.29 8.24 18.46; H162 6.03 6.91 16.78; H163 8.07 5.71 17.28", "the path's end": "Ge11 8.84 7.97 15.12; Ge12 11.29 7.75 15.37; Si23 7.66 5.63 13.83; Si24 11.43 5.83 13.84; Si28 11.48 9.59 13.77; H159 10.58 8.67 17.47; Si160 7.04 6.79 15.86; Cl161 9.78 9.35 18.26; H162 5.75 7.49 15.67; H163 7.00 5.84 16.99"}, "notes_on_the_results": {"doubts": ["On this path the group's Si atom doesn't bond to the site that has lost its H. So the path's reaction energy, and any reverse barrier, are those of a form that lies well above the lowest product."]}, "run_times": ["relaxations with the learned potential PET-MAD and D3(BJ) (163 atoms): 31 s on 8 vCPUs (AMD EPYC).", "search for the step's paths with the learned potential PET-MAD and D3(BJ) (163 atoms): 1,176 s on 16 vCPUs (AMD EPYC).", "r²SCAN+rVV10 relaxation in our DFT code, with the learned potential PET-MAD choosing the steps, 3 runs (161 to 163 atoms): 44 to 227 s each on 16 vCPUs (AMD EPYC).", "r²SCAN+rVV10 single point in our DFT code, with a search for lower electronic states, 7 runs (161 to 163 atoms): 100 to 338 s each on 16 vCPUs (AMD EPYC).", "r²SCAN+rVV10 search for saddles and their ends in our DFT code, with the learned potential PET-MAD choosing the steps (163 atoms): 3,034 s on 16 vCPUs (AMD EPYC).", "r²SCAN+rVV10 relaxation of a molecule in our DFT code, with the learned potential PET-MAD choosing the steps (2 atoms): 15 s on 8 vCPUs (AMD EPYC).", "r²SCAN+rVV10 single point of a molecule in our DFT code, with a search for lower electronic states (2 atoms): 12 s on 8 vCPUs (AMD EPYC).", "rev-vdW-DF2 single point of a molecule in our DFT code, with a search for lower electronic states (2 atoms): 10 s on 8 vCPUs (AMD EPYC).", "RPBE single point of a molecule in our DFT code, with a search for lower electronic states (2 atoms): 6 s on 8 vCPUs (AMD EPYC).", "HSE06-D3(BJ) single point of a molecule in our DFT code, with a search for lower electronic states (2 atoms): 33 s on 8 vCPUs (Intel Xeon).", "ωB97M-V single point of a molecule in our DFT code, with a search for lower electronic states (2 atoms): 78 s on 8 vCPUs (Intel Xeon).", "rev-vdW-DF2 single point in our DFT code, with a search for lower electronic states, 2 runs (161 to 163 atoms): 89 s each on 16 vCPUs (AMD EPYC).", "RPBE single point in our DFT code, with a search for lower electronic states, 2 runs (161 to 163 atoms): 49 to 201 s each on 16 vCPUs (AMD EPYC, Intel Xeon).", "HSE06-D3(BJ) single point in our DFT code, with a search for lower electronic states (163 atoms): 20 s on one H200.", "ωB97M-V single point in our DFT code, with a search for lower electronic states (163 atoms): 66 s on one H200.", "rev-vdW-DF2 single points on 4 structures in our DFT code, with a search for lower electronic states (163 atoms): 392 s on 16 vCPUs (AMD EPYC).", "RPBE single points on 4 structures in our DFT code, with a search for lower electronic states (163 atoms): 243 s on 16 vCPUs (AMD EPYC).", "HSE06-D3(BJ) single points on 4 structures in our DFT code, with a search for lower electronic states (163 atoms): 95 s on one H200.", "ωB97M-V single points on 4 structures in our DFT code, with a search for lower electronic states (163 atoms): 268 s on one H200.", "r²SCAN+rVV10 force constants by finite differences in our DFT code, 5 runs (161 to 163 atoms): 451 to 641 s each on 16 vCPUs (AMD EPYC).", "r²SCAN+rVV10 force constants by finite differences in our DFT code (2 atoms): 23 s on 8 vCPUs (AMD EPYC).", "search for the lowest product with the learned potential PET-MAD and D3(BJ) (163 atoms): 271 s on 16 vCPUs (AMD EPYC).", "HSE06-D3(BJ) single point in our DFT code, with a search for lower electronic states (161 atoms): 1,674 s on 16 vCPUs (AMD EPYC 9755).", "a run of our DFT code that needed more memory (161 atoms): 2,843 s on 16 vCPUs (Intel Xeon).", "ωB97M-V single point in our DFT code, with a search for lower electronic states (161 atoms): 4,133 s on 32 vCPUs (Intel Xeon)."]}